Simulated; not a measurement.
{"formula": "Ba3SrAu", "space_group": "Pm-3m", "property": "relaxed structure and formation energy", "method": {"name": "r²SCAN", "program": "dft", "known_error": "On alloys and other crystals with few anions or none in our tests, it missed measured formation enthalpies by 0.05 eV per atom and volumes by 1.5% on average. Its competing phases and elements may have used any of our builds. Put on one zero, their energies agreed within 0.13 meV per atom in nine of ten, but about one magnetic run in fifty ended in another state."}, "notes": ["A learned potential took the relaxation's first steps, and DFT finished it. No distortion of lower symmetry was looked for, except any that an order of spins or orbitals brings, so the crystal may be unstable against one.", "The values with spin–orbit coupling rest on a further run, with no atom moved. All the others leave it out.", "The hull is built from a list of measured and predicted phases of these elements, in the same method. Most of those were relaxed by a learned potential and then loosely by DFT, which in a few left the potential's cell as it was.", "In our tests the cohesive energies of 22 transition metals missed by 0.4 eV per atom on average, and a compound carries its elements' errors in proportion.", "The states at the Fermi level are averaged over about 0.1 eV.", "The formation energy is relative to bcc Ba, fcc Sr (ferromagnetic in r²SCAN, unlike the real metal; the moments lower that metal by about 8 meV per Sr atom) and fcc Au."], "values": {"formation_energy_eV_per_atom": -0.334, "energy_above_hull_meV_per_atom": 24, "cohesive_energy_eV_per_atom": 2.6, "band_gap_eV": 0.0, "states_at_fermi_level_per_eV_per_atom": 0.68, "unenhanced_sommerfeld_coefficient_mJ_per_K2_per_mol_of_atoms": 1.6, "density_g_per_cm3": 4.17, "volume_Å3_per_atom": 55.5, "magnetic_order": "none", "formation_energy_with_spin_orbit_eV_per_atom": -0.333, "band_gap_with_spin_orbit_eV": 0.0, "states_at_fermi_level_with_spin_orbit_per_eV_per_atom": 0.72, "dimensions_of_bonding": 3, "is_polar": false, "nearest_neighbours_Å": {"Ba–Au": 3.26, "Ba–Sr": 4.61}, "neighbours": {"Ba": "2 Au at 3.26 Å (180° apart), 8 Ba at 4.61 Å and 4 Sr at 4.61 Å", "Sr": "12 Ba at 4.61 Å [cuboctahedron]", "Au": "6 Ba at 3.26 Å [octahedron]"}, "lowest_mixture_of_other_formulas": [{"formula": "Ba3Au", "space_group": "P6_322", "share_of_atoms": 0.514, "formation_energy_eV_per_atom": -0.436, "structure_is_from": "our own calculations"}, {"formula": "Ba13Sr2", "space_group": "P-1", "share_of_atoms": 0.248, "formation_energy_eV_per_atom": -0.022, "structure_is_from": "Alexandria"}, {"formula": "Sr7Au3", "space_group": "P6_3mc", "share_of_atoms": 0.238, "formation_energy_eV_per_atom": -0.537, "structure_is_from": "the Materials Project"}], "energy_above_that_mixture_meV_per_atom": 24}, "structure": {"cell": {"a": 6.523}, "sites": [["Ba", "3c", 0, 0.5, 0.5], ["Sr", "1a", 0, 0, 0], ["Au", "1b", 0.5, 0.5, 0.5]], "relaxed_in": "r²SCAN", "before_relaxation": {"source": "a calculated one from the Alexandria database", "space_group": "Pm-3m", "cell": {"a": 6.528}, "sites": [["Ba", "3c", 0, 0.5, 0.5], ["Sr", "1a", 0, 0, 0], ["Au", "1b", 0.5, 0.5, 0.5]]}}, "notes_on_the_results": {"notes": ["Another structure of this formula, one from Alexandria in space group Cm, lies 4 meV per atom below the crystal, which counts as a tie, and its volume is about 9% smaller.", "No lower state came from starting with parallel or opposed spins."]}, "run_times": {"relaxation_and_ground_state": ["The learned potential PET-MAD, first guess at the structure, which DFT may not use (5 atoms): 15 s on 4 vCPUs (AMD EPYC).", "r²SCAN single point, 6 runs: from 5 s (5 atoms, 128 k-points, light settings) to 33 s (10 atoms, 64 k-points, spin-polarised, light settings) on 4 vCPUs (Intel Xeon), summing to 99 s.", "r²SCAN relaxation, 2 runs (5 atoms): 16 s (128 k-points, 4 steps) and 21 s (500 k-points, 3 steps) on 4 vCPUs (Intel Xeon).", "r²SCAN single point with band energies (5 atoms, 256 k-points, bands at 48 k-points): 17 s on 4 vCPUs (Intel Xeon).", "r²SCAN single point with density of states (5 atoms, 5×5×5 k-mesh, 10×10×10 k-mesh for the density of states): 16 s on 4 vCPUs (Intel Xeon).", "r²SCAN+SOC single point with density of states (5 atoms, 5×5×5 k-mesh, 10×10×10 k-mesh for the density of states): 14 s on 16 vCPUs (AMD EPYC).", "Together these used 16 vCPU-minutes."]}}